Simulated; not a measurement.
{"formula": "Au6ZnGe", "space_group": "I4/mmm", "property": "optical response and colour of a metal", "method": {"name": "r²SCAN", "program": "dft", "known_error": "In our tests on 21 metals, its reflectance near 633 nm missed the measured one by 4 percentage points in the median, but by 19 to 28 in copper, TiN and AuAl₂, and in an earlier test by 38 in VN."}, "notes": ["The spectrum is that of independent particles, without local fields or spin–orbit coupling. The free electrons' damping isn't calculated, but taken as 0.1 eV. The transitions between bands are smeared by 0.1 eV, and their lifetimes, which would smooth peaks and dips, are left out.", "A reflectance is a flat surface's at normal incidence, and the colour is that of its mirror reflection in daylight. They and ε are means over polarisations. The film is free-standing and has that mean ε, and the sunlight is AM1.5G. The sphere is far smaller than the wavelength, and a value for a range is a mean over photon energy.", "r²SCAN puts the filled d bands of Au too high, so any transitions from them begin too low, in a true metal by some tenths of an eV.", "The lowest plasmon is taken as the first energy at which ε₁ rises through zero with an ε₂ under 2, or under 5 if that zero is sharp."], "structure": {"cell": {"a": 4.968, "c": 11.334}, "sites": [["Au", "4e", 0, 0, 0.2434], ["Au", "8g", 0, 0.5, 0.1222], ["Zn", "2a", 0, 0, 0], ["Ge", "2b", 0, 0, 0.5]], "relaxed_in": "r²SCAN", "starting_structure": "a calculated one from the Alexandria database"}, "values": {"unscreened_plasma_energy_of_free_electrons_eV": 6.46, "least_unscreened_plasma_energy_over_polarisations_eV": 5.68, "polarisation_of_plasmon_and_onset": "across c", "lowest_plasmon_eV": null, "interband_onset_eV": null, "reflectance_percent": {"450 nm": 57, "550 nm": 63, "633 nm": 73, "650 nm": 75}, "permittivity_at_633_nm": {"ε1": -15, "ε2": 13}, "interband_ε2": {"0.5 eV": 87, "0.75 eV": 71, "1 eV": 49, "1.25 eV": 41, "1.5 eV": 28, "2 eV": 13, "3 eV": 12, "5 eV": 5.4}, "plasmonic_quality_−ε1/ε2_at_633_nm": 1.1, "colour_CIELAB": {"L*": 84, "a*": 5, "b*": 6, "C*": 8}, "sunlight_absorbed_by_an_opaque_piece_percent": 27, "daylight_through_a_10_nm_film_percent": 30, "width_of_hyperbolic_range_eV": 0.0, "absorption_of_a_small_sphere_in_water_um2_per_um3": {"400 to 700 nm": 17, "700 to 1350 nm": 2.7}, "mean_interband_ε2_from_800_to_2500_nm": 54}, "ground_state": {"method": "r²SCAN", "program": "dft", "energy_above_hull_meV_per_atom": 86, "magnetic_order": "none"}, "notes_on_the_results": {"notes": ["The free electrons' plasma energy is 6.46 eV (6.8 across c and 5.7 along c). The plasmon is given for light polarised across c, where the crystal conducts best. That polarisation's ε₁ first rises through zero at 8.87 eV, but with an ε₂ of 2.9 that is too damped to count as a plasmon. With such a loss a zero counts only if its width is under a fifth of its energy, and this one's width is more than that energy. That polarisation has no plasmon up to 22 eV.", "Up to 8 eV, the mean ε₂ of the transitions between bands has a local peak of 88 at 0.6 eV. For light polarised across c, the ε₂ of the transitions between bands is already over 1 at 0.3 eV, the lowest energy that is looked at, so no onset is given.", "At 633 nm, by axis, ε is −17 + 14i across c and −9.6 + 11i along c. Depending on the polarisation, it reflects 76% across c and 66% along c, a contrast of 10 points.", "The absorption of a small sphere of it in water has no strong, clear peak between 0.5 and 5 eV, but rises to 91 μm² per μm³ by 5 eV. The sphere's plasmon needs ε₁ near −3.5 and a small ε₂.", "The remaining notes are on the crystal's structure and ground state.", "The crystal's relaxation began in space group Fmmm with 8 atoms in the primitive cell, and ended within 0.03 Å of the higher symmetry of space group I4/mmm."]}, "run_times": {"this_property": ["r²SCAN single point with independent-particle optics (8 atoms, 432 k-points, 114 bands, k·p interpolation between the k-points): 1.7 min on 4 vCPUs (AMD EPYC)."]}}